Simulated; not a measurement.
{"formula": "EuLu2O4", "space_group": "Pnma", "property": "Mössbauer parameters", "of": {"nucleus": "151Eu"}, "method": {"name": "r²SCAN", "program": "dft", "known_error": "In our tests its isomer shifts missed 26 measured ones by 1.3 mm/s on average, of a range of 14."}, "notes": ["The parameters are for atoms at rest. Velocities are for the γ ray of 21.54 keV. The coupling is eQVzz, for the ground level's tabulated quadrupole moment Q of +903 mb (Stone, IAEA, INDC(NDS)-0833, 2021).", "The isomer shift is against EuF₃, from the density at the nucleus by a straight line that is fitted to the measured shifts of 26 sites. It spreads the shifts of Eu(II) about half as widely again as they are measured. For Eu(III) it has held only in oxides and a fluoride. Beside Cl and Br, r²SCAN left that ion partly divalent, and its shift 4 mm/s too low. We haven't compared this nucleus's calculated couplings with measured ones.", "Spin–orbit coupling is left out, which can move the gradients at and beside Eu and Lu. In our tests it moved some heavy elements' by next to nothing, and Bi's in Bi₂Se₃ by over half.", "The gradients are those of the magnetic state, whose order, uneven filling of the orbitals or slight distortion can give a site a gradient or an asymmetry that the structure's symmetry forbids.", "The remaining notes are on the crystal's structure and ground state.", "r²SCAN can make the volume of a compound of divalent Eu 5% too small.", "r²SCAN puts europium's filled 4f states too high, so the real gap may be much wider than r²SCAN's.", "r²SCAN can choose the wrong magnetic order, or give one to a crystal that really has none."], "caution": "The crystal's structure or ground state is in some doubt; see the notes after the results.", "structure": {"cell": {"a": 9.891, "b": 3.322, "c": 11.713}, "sites": [["Eu", "4c", 0.2468, 0.25, 0.151], ["Lu", "4c", 0.0749, 0.25, 0.3882], ["Lu", "4c", 0.0784, 0.25, 0.8908], ["O", "4c", 0.077, 0.25, 0.5768], ["O", "4c", 0.2899, 0.25, 0.8285], ["O", "4c", 0.3756, 0.25, 0.5209], ["O", "4c", 0.4824, 0.25, 0.2832]], "relaxed_in": "r²SCAN", "starting_structure": "a calculated one from the Materials Project"}, "values": {"sites": {"Eu": {"isomer_shift_mm_per_s": -11.9, "quadrupole_coupling_mm_per_s": -6.35, "Vzz_1e21_V_per_m2": -5.05, "asymmetry": 0.79, "Vzz_axis": "at 54° to its shortest bond (to O)"}}}, "ground_state": {"method": "r²SCAN", "program": "dft", "energy_above_hull_meV_per_atom": 0, "magnetic_order": "antiferromagnetic", "kind_of_order_is_decided_in_this_method": false}, "notes_on_the_results": {"notes": ["No hyperfine field is given, since in our tests at Eu and Gd its contact part was 3 to 8 times the whole measured field.", "The remaining notes are on the crystal's structure and ground state.", "The magnetic order is undecided, since the lowest states are too close to rank with confidence.", "The gap depends on the order: in r²SCAN and on the same k-points, another state, with a net moment of 7.0 μB per formula unit, has a gap that is 0.11 eV narrower."]}, "run_times": {"this_property": ["r²SCAN single point with electric field gradients (28 atoms, 108 k-points, spin-polarised): 2.5 min on 16 vCPUs (AMD EPYC)."]}}